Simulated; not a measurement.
{"formula": "InTaO4", "space_group": "Cmmm", "property": "refractive index and optical absorption", "method": {"name": "r²SCAN by independent particles, moved to HSE06's gap, without excitons, local fields, phonons or spin–orbit coupling", "program": "dft", "known_error": "In our tests on 54 crystals with direct gaps over 1.2 eV, it missed the refractive index measured below the gap by 3% on average, while Abbe numbers were about a quarter too high, and absorption near the edge was often only half the measured."}, "notes": ["The onsets share the error of HSE06's gap. In our tests on 35 oxides of early transition metals to which it gave over 4 eV, HSE06's gap was always wider than the measured one, mostly an edge of absorption, by 1.0 eV on average.", "The remaining notes are on the crystal's structure and ground state.", "In a wide-gap oxide of Ti, V, Nb, Ta, Mo or W, the gap in r²SCAN is typically 0 to 15% below the measured edge of absorption, by our tests."], "caution": "The crystal's structure or ground state is in some doubt; see the notes after the results.", "structure": {"cell": {"a": 6.754, "b": 6.981, "c": 3.144}, "sites": [["In", "2a", 0, 0, 0], ["Ta", "2c", 0.5, 0, 0.5], ["O", "4h", 0.2104, 0, 0.5], ["O", "4i", 0, 0.3185, 0]], "relaxed_in": "r²SCAN", "starting_structure": "a calculated one from the Alexandria database"}, "values": {"refractive_index_at_long_wavelengths": 2.07, "electronic_permittivity": 4.27, "refractive_index_at_589_nm": 2.11, "refractive_index_at_589_nm_by_polarisation": {"along a": 2.16, "along b": 1.98, "along c": 2.19}, "birefringence_at_long_wavelengths": 0.197, "birefringence_at_589_nm": 0.211, "abbe_number": 33, "onset_of_direct_absorption_at_1_per_μm_eV": 4.85, "onset_above_band_gap_eV": 0.7, "onset_of_direct_absorption_at_10_per_μm_eV": 5.84, "direct_absorption_at_589_nm_per_μm": 0, "efficiency_of_an_ideal_solar_cell_0.5_μm_thick_by_direct_absorption_percent": 0.0}, "ground_state": {"method": "r²SCAN", "program": "dft", "energy_above_hull_meV_per_atom": 52, "magnetic_order": "none"}, "notes_on_the_results": {"notes": ["Every transition is moved up by 1.10 eV, which makes the least direct gap 4.14 eV, as in HSE06. That is also its band gap.", "The transition across r²SCAN's least direct gap, at Γ, is forbidden or nearly so: its Kane energy 2|p|²/m is under 0.01 eV. The first transition at that point whose mean Kane energy is 1 eV or more lies 0.80 eV higher.", "Direct absorption that is under 1 per μm, but can still matter in a thick piece, begins at the least direct gap of 4.14 eV.", "The polarisations' onsets lie close together: their spread, from where one reaches 1 per μm to where all do, is 0.08 eV.", "Up to 11 eV, the mean ε₂, smoothed, has a peak of 10 at 6.6 eV.", "The remaining notes are on the crystal's structure and ground state.", "The crystal lies 52 meV per atom above another structure of this formula, a measured one (COD 4329321) in space group P2/c."]}, "run_times": {"this_property": ["HSE06 single point (6 atoms, 64 k-points): 7 s on 16 vCPUs (AMD EPYC).", "r²SCAN single point with independent-particle optics, 2 runs (6 atoms, 192 k-points): 6 s (1 k-point for the optics, 15 empty bands) and 97 s (23 empty bands) on 4 vCPUs (AMD EPYC).", "Together these used 8.7 vCPU-minutes."]}}